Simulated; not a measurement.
{"step": "Ir(CH2CHCH2)3* → Ir(CH2CHCH2)2(CH2CCH2)* + H*", "covered_by": "CO*, 14 in the cell, or 7.7 a nm²", "face": "Ir(211)", "about": "Part of a network of reactions for the thermal atomic layer deposition of Ir on itself. The slab was cut from the crystal at rev-vdW-DF2's lattice (a = 3.859 Å), and is 8.5 Å thick, with its lowest 50% of atoms held. It has (111) terraces three atoms wide, between (100) steps. In rev-vdW-DF2's tests of this slab with Cl, CO and an adatom, a finer k-mesh than the energies' moved an energy of adsorption by up to 0.008 eV (0.4%), a wider cell (where the site was the same) by 0.009 eV (0.5%), and more held layers by 0.02 eV (1.2%), where the percentages are of those energies' mean size.", "method": "Plane-wave PAW DFT in our DFT code. rev-vdW-DF2 made the structures and vibrations, from starts that learned potentials proposed, and r²SCAN+rVV10, optB88-vdW and RPBE are single points on those structures. optB88-vdW is close kin to rev-vdW-DF2, so their agreement shows little. RPBE has no dispersion, so it binds large fragments too weakly, to the slab and to each other. A star marks what is adsorbed. Energies are electronic, with no zero-point energy unless they say so. PET-MAD ran with D3 dispersion. The slab is Ir120, with its lowest 60 atoms held, in a cell of 1.82 nm² by 25 Å, with a dipole correction. Its k-mesh is 2×2 shifted for structures and 2×2 shifted for energies, which are extrapolated from a Gaussian smearing of 0.2 eV. Each energy had a search for lower electronic states. rev-vdW-DF2's also tested for a magnet, and the other methods have spin only where it found one. In a bond or a structure the slab's atoms are marked (s) and the layer's (l), and z is from the slab's highest atom under the layer alone. Atoms count as bonded within 1.22 times the sum of their covalent radii plus 0.1 Å, and hollows of different stacking aren't told apart. Wavenumbers are with the slab held still, so by the reduced mass the stretch of a bond to one of its atoms is too low, by up to about half where that atom is much the lighter. The layer is held still too, so the stretch of a heavy atom's bond to one of its light atoms can be several times too low. The layer's copies are spectators, and whatever the equation names is added to them. Every structure has that same count, which stay whole on the slab but are arranged anew, and its energy is taken against the layer alone, as its own search arranged it, which needn't be the lowest way. What is added can squeeze the spectators into the rest of a small cell, which can cost more than on a wide face at this coverage. Only a metal atom that is added, bare or in a complex, may bond to spectators, and not if one of its ligands is their like. Any other bond to one counts as another species, and so as another step. Whether such a layer would form, or last at a process's temperature, isn't tested here. Each reactant and product is at its lowest found, in a cell of its own with the whole layer. But Ir(CH2CHCH2)3* was sought by landing the free molecule, so a lower form may lie behind a barrier. A path may pass through such a form, and the values still count from the given one.", "the_layer_alone_in_rev-vdW-DF2": {"copies_by_their_bonds": {"C to 1 Ir": 14}}, "search": "The learned potential PET-MAD began 18 scans and 40 guesses with the bonds half made, tried tops in 64 further arrangements of the spectators, and refined the lowest. DFT tried 3 of its lowest paths, and a lower one may exist. Moves between sites, of the spectators too, are taken to be faster than the step.", "known_errors": ["Against 15 barriers of small molecules on Ru, Rh, Ir and NiAl, derived from measurements (three are those of functionals that match molecular beams, one of them RPBE), the mean absolute error was 0.41 eV (46% of the mean size) in rev-vdW-DF2, 0.50 (55%) in r²SCAN+rVV10, 0.35 (39%) in optB88-vdW and 0.16 (18%) in RPBE. On average rev-vdW-DF2 put the 7 from the gas 0.56 eV (77%) too low, the 5 splittings on the surface 0.29 eV (31%) too low and the 3 recombinations 0.28 eV (22%) too high. In rev-vdW-DF2, 29 differences between them of over 0.2 eV (0.87 on average) were 58% off, and 86% had the right sign. So rev-vdW-DF2 missed our pass mark (0.2 eV and 25%, with differences under 50% off and 85% right in sign). RPBE met it. Trends between faces are barely tested. No measured case had a halogen, a precursor or a large ligand, or was on Mo or a silicide.", "In all 26 whole reactions that were checked against tabulated enthalpies (of metal halides, carbonyls and RuO₄), all four methods put the way from the gaseous precursor to the film too far uphill, by a mean 1.6 to 1.9 eV a molecule (47% to 57% of the mean size). Their spread doesn't show this error, and how it's shared among the steps is unknown.", "That check is of clean faces. Among spectators only two values were checked, water's binding among O on Ru and CO's barrier to burning among O on Rh (with 0.44 of a layer, against the measured 0.5), and the mean absolute error was 0.18 eV (20% of the mean size) in rev-vdW-DF2, 0.33 (37%) in r²SCAN+rVV10, 0.18 (21%) in optB88-vdW and 0.27 (30%) in RPBE. These are too few for a pass.", "A lower arrangement may exist. A fragment that is no step's reactant has seldom had such a start.", "Of 161 random states and tops on covered faces, a search twice as long from another seed found one lower by over 0.1 eV for 29 (18%), by 1.12 eV at most, and only a higher one for 25. It found one for 1 of the 2 that had none.", "In 14 random cases with no spin in the narrower cells, VASP's r²SCAN+rVV10 gave the saddles' heights over their two ends within 0.008 eV of this program's on average (1.0% of their mean size), and 0.04 eV at worst."], "outcome": "The top is a saddle that was converged on DFT's forces, with a negative curvature along its mode. DFT relaxations from its two sides gave the structures before and after it. Those could stop at 0.05 eV/Å, so either may be a shelf and no true minimum.", "top_above_the_reactants_eV": {"covered": {"rev-vdW-DF2": 0.91, "r²SCAN+rVV10": 0.84, "optB88-vdW": 1.03, "RPBE": 1.23, "range": "0.39 eV, 39% of their mean size (0.19 eV without RPBE)"}, "clean": {"rev-vdW-DF2": 1.22, "r²SCAN+rVV10": 1.19, "optB88-vdW": 1.36, "RPBE": 1.47}}, "top_above_the_free_molecule_eV": {"covered": {"rev-vdW-DF2": -1.59, "r²SCAN+rVV10": -2.27, "optB88-vdW": -1.56, "RPBE": 2.76, "range": "5.03 eV, 246% of their mean size (0.71 eV without RPBE)", "signs": "differ, but only by RPBE's"}, "clean": {"rev-vdW-DF2": -4.3, "r²SCAN+rVV10": -5.13, "optB88-vdW": -3.97, "RPBE": -1.39}}, "rise_of_the_top_from_the_clean_face_eV": {"rev-vdW-DF2": 2.7, "r²SCAN+rVV10": 2.86, "optB88-vdW": 2.41, "RPBE": 4.15, "range": "1.74 eV, 57% of their mean size (0.45 eV without RPBE)", "signs": "agree"}, "rates": {"about": "By transition-state theory, at kT/h over the highest in free energy of the top and the two sides, with no tunnelling, diffusion or count of equivalent paths. Where two fragments meet, a constant is per site, and is to be multiplied by both coverages. The adsorbate's atoms vibrate harmonically on a rigid slab, with imaginary modes and those under 50 cm⁻¹ raised to that, which understates the entropy of what is loosely bound. They leave out the layer's own vibrations and the entropy of its arrangements. The products apart have no energy here, so no rise to them is counted.", "°C": [200, 300, 400], "forward": {"rev-vdW-DF2_zero_point_change_to_the_top_eV": -0.19, "rev-vdW-DF2_prefactor_over_the_top_at_300_°C_per_s": "3.7e+12", "log10_rate_constant_per_s": {"rev-vdW-DF2": [4.8, 6.3, 7.3], "r²SCAN+rVV10": [5.5, 6.8, 7.7], "optB88-vdW": [3.5, 5.2, 6.3], "RPBE": [1.5, 3.5, 4.9], "range": [4.0, 3.3, 2.8], "range_without_RPBE": [2.0, 1.6, 1.4]}}, "from_the_gas": {"about": "Of an ideal gas that is trapped at every collision, and then either leaves or takes this step, on 15 sites a nm². It assumes a free way to where the path begins, which may be a ready hole in the layer, so the real chance may be orders of magnitude lower.", "collisions_per_site_and_s_at_10_Pa": [4500.0, 4100.0, 3800.0], "log10_chance_per_collision_if_the_way_in_is_free": {"rev-vdW-DF2": [0.0, 0.0, 0.0], "r²SCAN+rVV10": [0.0, 0.0, 0.0], "optB88-vdW": [0.0, 0.0, 0.0], "RPBE": [-34.9, -29.9, -26.4], "range": [34.9, 29.9, 26.4], "range_without_RPBE": [0.0, 0.0, 0.0]}}}, "in_rev-vdW-DF2": {"apart": {"Ir(CH2CHCH2)3*": "Ir to 3 Ir; C to 1 Ir (×4)"}, "along_the_path": {"before": {"eV_against_the_top_on_the_structures_mesh": -0.82, "parting_C5–H6_Å": 1.1, "bonded": "Ir to 3 Ir; C to 1 Ir (×5)"}, "top": {"eV_against_the_top_on_the_structures_mesh": 0.0, "parting_C5–H6_Å": 1.49, "bonded": "Ir to 3 Ir; C to 1 Ir (×4); C to 2 Ir; H to 1 Ir"}, "after": {"eV_against_the_top_on_the_structures_mesh": -0.39, "parting_C5–H6_Å": 2.42, "bonded": "Ir to 3 Ir; C to 1 Ir (×4); C to 2 Ir; H to 1 Ir"}}, "at_the_top": {"bonds_to_the_slab_Å": {"Ir1–Ir(s)": [2.61, 2.67, 2.67], "C2–Ir(s)": [2.16], "C5–Ir(s)": [2.08, 2.35], "H6–Ir(s)": [1.67], "C15–Ir(s)": [2.21], "C18–Ir(s)": [2.11], "C21–Ir(s)": [2.15]}, "own_bonds_Å": {"C2–C5": 1.42, "Ir1–C7": 2.11, "C5–C7": 1.49, "Ir1–C10": 2.17, "Ir1–C13": 2.14, "C10–C13": 1.43, "C13–C15": 1.49, "C18–C21": 1.48, "Ir1–C23": 2.11, "C21–C23": 1.49}, "bader_charge_e": 0.13, "bader_charges_e": {"Ir1": 0.4, "C2": -0.09, "C5": -0.18, "C7": -0.1, "C10": -0.1, "C13": -0.09, "C15": -0.11, "C18": -0.13, "C21": -0.09, "C23": -0.07}, "work_function_eV": {"the_layer_alone": 6.36, "with_it": 5.6}, "wavenumbers_cm-1": "761i 72 86 103 132 136 167 183 198 215 224 254 266 331 367 372 396 420 433 474 483 494 520 567 581 629 635 648 663 704 726 779 871 878 884 917 932 940 983 990 994 1005 1018 1021 1034 1070 1091 1122 1170 1172 1194 1271 1296 1348 1361 1382 1387 1401 1404 1446 1903 2922 2925 2926 2933 2987 3008 3016 3017 3023 3025 3044 3058 3105 3148", "to_the_nearest_spectators_Å": ["H22–O(l) 2.31", "H19–O(l) 2.33", "H3–O(l) 2.37"], "structure_Å": "Ir1 0.00 0.00 1.66; C2 1.52 3.99 1.93; H3 2.57 4.21 1.73; H4 1.09 4.55 2.77; C5 1.04 2.66 1.73; H6 2.23 1.88 1.29; C7 0.24 1.84 2.68; H8 -0.74 2.27 2.93; H9 0.80 1.69 3.62; C10 -1.38 -0.80 3.14; H11 -2.10 -0.06 3.49; H12 -0.88 -1.36 3.93; C13 -1.62 -1.39 1.86; H14 -2.48 -1.02 1.30; C15 -1.11 -2.71 1.39; H16 -1.95 -3.42 1.31; H17 -0.34 -3.11 2.06; C18 2.62 -3.10 1.90; H19 3.64 -3.45 2.14; H20 1.88 -3.62 2.54; C21 2.47 -1.63 1.88; H22 3.42 -1.10 1.83; C23 1.49 -0.98 2.79; H24 1.96 -0.17 3.38; H25 1.00 -1.69 3.47; Ir(s) -0.77 -0.26 -0.88; Ir(s) 1.67 -1.17 -0.07; Ir(s) 1.25 1.56 -0.02; Ir(s) 0.57 4.19 0.01; Ir(s) -0.31 -2.87 -0.67; Ir(s) 2.18 -3.77 -0.05; O(l) 4.52 0.92 2.09; O(l) 5.75 -4.43 2.14; O(l) 3.68 6.25 2.18"}}, "notes": ["In RPBE the reactant lies above the free molecule at this structure, so barriers and rates from that state mean little there."], "doubts": ["The barrier to getting through the layer from the gas has no estimate here, and may be what limits this step."], "run_times": ["a search for a fragment's layers with the learned potential PET-MAD (196 atoms): 5,091 s on 16 vCPUs (AMD EPYC).", "anneals by molecular dynamics, and relaxations with a learned potential, and not DFT (148 atoms): 40 s on one shared H100.", "relaxations with a learned potential, and not DFT (148 atoms): 1 s on one shared H100.", "rev-vdW-DF2 relaxation of a slab in our DFT code, 4 runs (148 atoms): 504 to 1,521 s each on 16 vCPUs (AMD EPYC, Intel Xeon).", "rev-vdW-DF2 single point on a slab in our DFT code, with a search for lower electronic states, 3 runs (148 to 173 atoms): 111 to 1,328 s each on 16 vCPUs (AMD EPYC, Intel Xeon).", "a search for a fragment's poses with the learned potential PET-MAD (145 atoms): 1,991 s on 16 vCPUs (Intel Xeon).", "a search for a step's saddles with the learned potential PET-MAD, 2 runs (145 to 173 atoms): 1,717 to 1,901 s each on 16 vCPUs (Intel Xeon).", "a search for a fragment's poses among spectators with the learned potential PET-MAD (173 atoms): 2,764 s on 16 vCPUs (Intel Xeon).", "rev-vdW-DF2 search for a saddle and its ends in our DFT code, with the learned potential PET-MAD choosing the steps (173 atoms): 2,589 s on 16 vCPUs (Intel Xeon).", "r²SCAN+rVV10 single point on a slab in our DFT code, with a search for lower electronic states, 2 runs (148 to 173 atoms): 434 to 961 s each on 16 vCPUs (Intel Xeon).", "optB88-vdW single point on a slab in our DFT code, with a search for lower electronic states, 2 runs (148 to 173 atoms): 99 to 147 s each on 16 vCPUs (AMD EPYC).", "RPBE single point on a slab in our DFT code, with a search for lower electronic states, 2 runs (148 to 173 atoms): 99 to 148 s each on 16 vCPUs (AMD EPYC, Intel Xeon).", "rev-vdW-DF2 force constants of an adsorbate by finite differences in our DFT code, 5 runs (173 atoms): 1,295 to 2,413 s each on 16 vCPUs (AMD EPYC, Intel Xeon)."]}